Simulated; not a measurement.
{"formula": "LiMn(HPO4)2", "space_group": "P2_12_12", "property": "relaxed structure and formation energy", "method": {"name": "r²SCAN+U (U = 1.7 eV on Mn)", "program": "dft", "known_error": "On oxides and halides with a U in our tests, it missed measured formation enthalpies by 0.03 eV per atom and volumes by 1% on average. Its competing phases and elements may have used any of our builds. Put on one zero, their energies agreed within 0.13 meV per atom in nine of ten, but about one magnetic run in fifty ended in another state."}, "notes": ["A learned potential took the relaxation's first steps, and DFT finished it. No distortion of lower symmetry was looked for, except any that an order of spins or orbitals brings, so the crystal may be unstable against one.", "The hull is built from a list of measured and predicted phases of these elements, in the same method. Most of those were relaxed by a learned potential and then loosely by DFT, which in a few left the potential's cell as it was.", "The energies of the metals with a U, and of O₂, F₂ and Cl₂, each have a shift that is fitted to measured formation enthalpies.", "A label such as O1 counts that element's sites, in the structure's order.", "The formation energy is relative to bcc Li, Mn's fitted energy, H₂ molecules, black P (measured enthalpies usually start from red P or else from white P, which lies higher) and O₂'s fitted energy.", "Our list of phases has no other structure of this formula, so none was compared.", "The relaxed crystal is itself among the listed phases, one from the Materials Project.", "In our tests on oxides, the gap in r²SCAN with a U missed measured ones by 0.5 eV on average, and was about as often too wide as too narrow.", "r²SCAN+U can choose the wrong magnetic order, or give one to a crystal that really has none."], "caution": "Some of these results are doubtful; see the notes after them.", "values": {"formation_energy_eV_per_atom": -2.161, "energy_above_hull_meV_per_atom": 9, "band_gap_eV": 1.35, "gap_is_direct": false, "least_direct_gap_eV": 1.62, "density_g_per_cm3": 3.0, "volume_Å3_per_atom": 10.05, "magnetic_order": "ferromagnetic", "kind_of_order_is_decided_in_this_method": true, "net_moment_μB_per_formula_unit": 4.0, "dimensions_of_bonding": 3, "is_polar": false, "nearest_neighbours_Å": {"H–O": 1.01, "P–O": 1.53, "Mn–O": 1.91, "Li–O": 2.01}, "neighbours": {"Li": "6 O (2 at 2.01, 2 at 2.15 and 2 at 2.51 Å)", "Mn": "6 O (2 at 1.91, 2 at 1.94 and 2 at 2.25 Å) [MnO₆ octahedron, uneven bonds, angles 85 to 94°]", "H": "1 O at 1.01 Å, facing 1 O at 1.59 Å (O–H···O 170°)", "P": "4 O (2 at 1.53, 1 at 1.54 and 1 at 1.58 Å)", "O1": "1 H at 1.01 Å, 1 P at 1.58 Å and 1 Li at 2.01 Å", "O2": "1 P at 1.53 Å, 1 Mn at 2.25 Å and 1 Li at 2.51 Å", "O3": "1 P at 1.53 Å and 1 Mn at 1.91 Å (P–O–Mn 138°)", "O4": "1 P at 1.54 Å, 1 Mn at 1.94 Å and 1 Li at 2.15 Å"}, "shortest_distances_of_other_pairs_Å": {"Li–Mn": 3.56}, "lowest_mixture_of_other_formulas": [{"formula": "LiMnP2O7", "space_group": "P2_1", "share_of_atoms": 0.393, "formation_energy_eV_per_atom": -2.442, "structure_is_from": "the Materials Project"}, {"formula": "MnPO4·H2O", "space_group": "C2/c", "share_of_atoms": 0.321, "formation_energy_eV_per_atom": -1.959}, {"formula": "LiH2PO4", "space_group": "Pna2_1", "share_of_atoms": 0.286, "formation_energy_eV_per_atom": -2.031, "structure_is_from": "the Materials Project"}], "energy_above_that_mixture_meV_per_atom": 9}, "structure": {"cell": {"a": 6.891, "b": 7.784, "c": 5.245}, "sites": [["Li", "2a", 0, 0, 0.0654], ["Mn", "2b", 0, 0.5, 0.7651], ["H", "4c", 0.0005, 0.2028, 0.4474], ["P", "4c", 0.2175, 0.6444, 0.2674], ["O", "4c", 0.0544, 0.7867, 0.2691], ["O", "4c", 0.0784, 0.2202, 0.7307], ["O", "4c", 0.1921, 0.5359, 0.5073], ["O", "4c", 0.1986, 0.5404, 0.0198]], "relaxed_in": "r²SCAN+U (U = 1.7 eV on Mn)", "before_relaxation": {"source": "a calculated one from the Materials Project", "space_group": "P2_12_12", "cell": {"a": 7.005, "b": 8.046, "c": 5.281}, "sites": [["Li", "2a", 0, 0, 0.0826], ["Mn", "2b", 0, 0.5, 0.7658], ["H", "4c", 0.008, 0.2103, 0.4523], ["P", "4c", 0.2145, 0.6479, 0.269], ["O", "4c", 0.051, 0.7845, 0.2727], ["O", "4c", 0.085, 0.2261, 0.7246], ["O", "4c", 0.1917, 0.5391, 0.507], ["O", "4c", 0.1997, 0.5473, 0.0193]]}}, "notes_on_the_results": {"notes": ["Through its 6 O, Li shares edges with 2 P, and corners with 4 Mn and 2 P. Through its 6 O, Mn shares corners with 4 Li and 6 P. Through its 4 O, P shares an edge with 1 Li, and corners with 1 Li and 3 Mn.", "The gap depends on the magnetic order: on the k-points of the final runs in r²SCAN+U, an order with opposed spins at +6.9 meV per Mn has a gap about 0.5 eV wider than the given order's.", "Occupations of the d shells' natural orbitals, out of 1 for each spin, with U = 1.7 eV on Mn: Mn, majority 1.00 × 2, 0.99, 0.98, 0.42 and minority 0.23, 0.13, 0.08, 0.06, 0.05.", "The electrons with a U may settle in several states, and this is the lowest that a search found in this cell.", "The band gap is indirect, from Γ to the zone-boundary point k = (0, 0, 0.5). Both edges of the gap belong to the majority spin. The least direct gap within one spin lies at a point near k = (0, 0, 0.4). Here k is in the reciprocal axes of the conventional cell."]}, "run_times": {"relaxation_and_ground_state": ["The learned potential PET-OMat, first guess at the structure, which DFT may not use (28 atoms): 15 s on 4 vCPUs (AMD EPYC).", "r²SCAN+U single point, 9 runs (28 atoms, spin-polarised): from 16 s (48 k-points, light settings) to 58 s (36 k-points) on 4 vCPUs, summing to 5.9 min.", "r²SCAN+U single point, 15 runs (spin-polarised): from 14 s (28 atoms, 36 k-points, light settings) to 6.7 min (112 atoms, 48 k-points) on 16 vCPUs, summing to 18 min.", "r²SCAN+U search for the lowest filling of the orbitals, 2 runs (28 atoms, 12 k-points, spin-polarised, light settings): 43 to 50 s each on 4 vCPUs (Intel Xeon).", "r²SCAN+U relaxation, 2 runs (spin-polarised): 33 s (28 atoms, 36 k-points, 8 steps) and 3.1 min (56 atoms, 96 k-points, 5 steps) on 16 vCPUs (Intel Xeon).", "r²SCAN+U single point with band energies, 2 runs (28 atoms, 192 k-points, spin-polarised): 67 s (bands at 72 k-points) and 2.3 min (bands at 40 k-points) on 16 vCPUs (Intel Xeon).", "Together these used 7.3 vCPU-hours."]}}